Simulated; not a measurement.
{"formula": "ZrSe2", "space_group": "I4/m", "property": "relaxed structure and formation energy", "method": {"name": "r²SCAN+rVV10", "program": "dft"}, "notes": ["A learned potential took the relaxation's first steps, and DFT finished it. No distortion of lower symmetry was looked for, except any that an order of spins or orbitals brings, so the crystal may be unstable against one.", "The hull is built from a list of measured and predicted phases of these elements, in the same method. Most of those were relaxed by a learned potential and then loosely by DFT, which in a few left the potential's cell as it was.", "In our tests the cohesive energies of 22 transition metals missed by 0.4 eV per atom on average, and a compound carries its elements' errors in proportion.", "A label such as Se1 counts that element's sites, in the structure's order.", "The formation energy is relative to ω-Zr (lower in r²SCAN+rVV10 than its usual form) and trigonal Se."], "caution": "Some of these results are doubtful; see the notes after them.", "values": {"formation_energy_eV_per_atom": -1.478, "energy_above_hull_meV_per_atom": 92, "cohesive_energy_eV_per_atom": 5.27, "band_gap_eV": 0.91, "gap_is_direct": false, "least_direct_gap_eV": 0.96, "density_g_per_cm3": 4.57, "volume_Å3_per_atom": 30.17, "magnetic_order": "none", "dimensions_of_bonding": 3, "is_polar": false, "nearest_neighbours_Å": {"Zr–Se": 2.64}, "neighbours": {"Zr": "6 Se at 2.64 to 2.76 Å [ZrSe₆ octahedron, angles 86 to 94°]", "Se1": "3 Zr (2 at 2.64 and 1 at 2.76 Å)", "Se2": "3 Zr (1 at 2.66 and 2 at 2.69 Å)"}, "shortest_distances_of_other_pairs_Å": {"Zr–Zr": 3.78}, "lowest_mixture_of_other_formulas": [{"formula": "Zr2Se3", "space_group": "Cc", "share_of_atoms": 0.556, "formation_energy_eV_per_atom": -1.602, "structure_is_by_analogy": true}, {"formula": "ZrSe3", "space_group": "P2_1/m", "share_of_atoms": 0.444, "formation_energy_eV_per_atom": -1.243, "structure_is_from": "the Materials Project"}], "energy_above_that_mixture_meV_per_atom": -36}, "measured": ["Measured on ZrSe2 (phase not stated): band gap 1.2 eV (single crystal, 298 K, indirect, E perpendicular to c, optical transmission).", "Measured on ZrSe2 (P-3m1): cohesive energy 5.09 eV per atom (heats of formation).", "Measured on ZrSe2 (P-3m1): density 5.47 g/cm³.", "Measured on ZrSe2 (hexagonal, P-3m1): density 5.48 g/cm³.", "Measured on ZrSe2 (C6 (CdI2 type), P-3m1): optical gap 1.2 eV (298 K).", "Measured on ZrSe2 (P-3m1): smallest direct gap 1.61 eV."], "structure": {"cell": {"a": 13.777, "c": 3.814}, "sites": [["Zr", "8h", 0.1627, 0.3302, 0], ["Se", "8h", 0.0374, 0.6661, 0], ["Se", "8h", 0.3067, 0.6456, 0]], "relaxed_in": "r²SCAN+rVV10", "before_relaxation": {"source": "a calculated one from the Open Quantum Materials Database", "space_group": "I4/m", "cell": {"a": 13.89, "c": 3.81}, "sites": [["Zr", "8h", 0.1639, 0.3297, 0], ["Se", "8h", 0.0371, 0.6667, 0], ["Se", "8h", 0.3077, 0.6446, 0]]}}, "notes_on_the_results": {"notes": ["In a separate calculation of its elastic constants at 0 K, a strain lowered the structure's energy, so it came out mechanically unstable. These values are for it undistorted.", "Through its 6 Se, Zr shares edges with 4 Zr, and corners with 4 Zr (Zr–Se–Zr 134°).", "The crystal lies 92 meV per atom above another structure of this formula, one from the Materials Project in space group P-3m1. That structure has a formation energy of −1.570 eV per atom and 25.7 Å³ per atom, and is listed with 3 atoms in its primitive cell. On its own mesh of k-points, that structure's gap is 0.6 eV in r²SCAN+rVV10 (a full calculation, which looks between those k-points, may find it up to 1 eV narrower, or closed). The Materials Project or the COD lists a sample in that space group.", "No moments survive from a start with parallel spins.", "The band gap is indirect, from Γ to the zone-boundary point k = (1, 0, 0). The least direct gap lies at a point near k = (0.24, 0.43, 0). Here k is in the reciprocal axes of the conventional cell.", "At its size, the gap in r²SCAN+rVV10 is typically 20 to 40% too narrow, by our tests, and can be under half the real one."], "on_the_method": {"known_error": "On compounds with a large volume per atom in our tests, it missed measured formation enthalpies by 0.06 eV per atom and volumes by 1.7% on average. Its competing phases and elements may have used any of our builds. Put on one zero, their energies agreed within 0.13 meV per atom in nine of ten, but about one magnetic run in fifty ended in another state."}}, "run_times": {"relaxation_and_ground_state": ["The learned potential PET-MAD, first guess at the structure, which DFT may not use (12 atoms): 9 s on 4 vCPUs (AMD EPYC).", "r²SCAN+rVV10 single point, 2 runs (12 atoms): 12 s (135 k-points) and 17 s (24 k-points, spin-polarised) on 4 vCPUs (AMD EPYC).", "r²SCAN+rVV10 single point (12 atoms, 192 k-points): 9 s on 16 vCPUs (AMD EPYC).", "r²SCAN+rVV10 relaxation (12 atoms, 81 k-points, 5 steps): 10 s on 16 vCPUs (AMD EPYC).", "r²SCAN+rVV10 single point with band energies, 2 runs (12 atoms, 81 k-points): 10 s (bands at 68 k-points) and 10 s (bands at 26 k-points) on 16 vCPUs (AMD EPYC).", "r²SCAN+rVV10 single point with band energies (12 atoms, 81 k-points, bands at 10 k-points): 13 s on 4 vCPUs (AMD EPYC).", "Together these used 14 vCPU-minutes."]}}